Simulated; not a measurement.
{"formula": "CoNi3", "space_group": "P6_3/mmc", "property": "electric field gradients and quadrupole couplings", "method": {"name": "r²SCAN", "program": "our DFT code", "known_error": "In our tests on 74 crystals, none a known magnet or with a U, 83 quadrupole couplings lay typically 10% from the measured ones, but small ones can be far off, and in four salts with nearly degenerate d orbitals Fe's Mössbauer splittings were mostly 1.6 to 3 times too large."}, "notes": ["The gradients are for atoms at rest. Vzz is the tensor's principal value of largest size. A coupling is the size of eQVzz/h, for the isotope's tabulated quadrupole moment Q (Stone, IAEA, INDC(NDS)-0833, 2021).", "The gradient at Ni is less sure than the known error says. In our repeats of gradients over 0.3 × 10²¹ V/m² that passed our other checks, our DFT code's and VASP's sizes differed by over a quarter at 17 of 48 sites of Ni and 12 of 44 of Ir, against 4% of all others.", "The gradients are those of the magnetic state, whose order, uneven filling of the orbitals or slight distortion can give a site a gradient or an asymmetry that the structure's symmetry forbids. Where it makes a site's atoms differ, the largest is given. An NQR line leaves out the hyperfine field of that order, which would split it.", "The remaining notes are on the crystal's structure and ground state.", "r²SCAN puts the magnetic metals Cr, Fe and Co too low in energy beside many of their compounds, so one that has been made can seem unstable, most of all where that element is among its competing phases.", "r²SCAN can give a metal moments that are too large, or that the real one lacks, and can choose the wrong order."], "caution": "Some of these results are doubtful; see the notes after them.", "structure": {"cell": {"a": 4.922, "c": 4.039}, "sites": [["Co", "2c", "1/3", "2/3", 0.25], ["Ni", "6h", 0.8331, 0.6662, 0.25]], "relaxed_in": "r²SCAN", "starting_structure": "a calculated one from the Alexandria database"}, "values": {"sites": {"Co": {"Vzz_1e21_V_per_m2": 0.42, "asymmetry": 0.0, "Vzz_axis": "along c", "isotope": "59Co", "quadrupole_coupling_size_MHz": 4.3, "highest_NQR_line_MHz": 0.922}, "Ni": {"Vzz_1e21_V_per_m2": 0.5, "asymmetry": 0.71, "isotope": "61Ni", "quadrupole_coupling_size_MHz": 1.97, "highest_NQR_line_MHz": 1.06}}}, "ground_state": {"method": "r²SCAN", "program": "our DFT code", "energy_above_hull_meV_per_atom": 37, "magnetic_order": "ferromagnetic"}, "notes_on_the_results": {"notes": ["At Co, a coarser mesh of k-points changes the gradient by 6%.", "By Löwdin's projections, Co's d orbitals hold 7.69 electrons, and dxy + dx²−y² − (dxz + dyz)/2 − dz² is +0.02, with z along the axis of Vzz. These counts move charge from anions to cations, so they compare only between sites with like neighbours, and to about 0.03 electron. A positive imbalance makes Vzz more positive, but uneven p orbitals, which aren't counted, often outweigh it.", "At Ni, a coarser mesh of k-points may change the gradient by up to a quarter, or by 0.04 × 10²¹ V/m² where it is small.", "The remaining notes are on the crystal's structure and ground state.", "Another structure of this formula, one built by analogy with a form of CoPt₃, in space group R-3m, lies 21 meV per atom below the crystal."]}, "run_times": {"this_property": ["Our DFT code, r²SCAN single point with electric field gradients, 2 runs (8 atoms, spin-polarised): 47 s (2,704 k-points) and 1.7 min (5,780 k-points) on 16 vCPUs (Intel Xeon).", "Our DFT code, r²SCAN single point (8 atoms, 1,200 k-points, spin-polarised): 71 s on 4 vCPUs (AMD EPYC).", "Together these used 44 vCPU-minutes."]}}